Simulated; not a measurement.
{"formula": "ScCu4Si2", "space_group": "P4_2/mnm", "property": "relaxed structure and formation energy", "method": {"name": "r²SCAN", "program": "dft", "known_error": "On alloys and other crystals with few anions or none in our tests, it missed measured formation enthalpies by 0.05 eV per atom and volumes by 1.5% on average. Its competing phases and elements may have used any of our builds. Put on one zero, their energies agreed within 0.13 meV per atom in nine of ten, but about one magnetic run in fifty ended in another state."}, "notes": ["A learned potential took the relaxation's first steps, and DFT finished it. No distortion of lower symmetry was looked for, except any that an order of spins or orbitals brings, so the crystal may be unstable against one.", "The hull is built from a list of measured and predicted phases of these elements, in the same method. Most of those were relaxed by a learned potential and then loosely by DFT, which in a few left the potential's cell as it was.", "In our tests the cohesive energies of 22 transition metals missed by 0.4 eV per atom on average, and a compound carries its elements' errors in proportion.", "The states at the Fermi level are averaged over about 0.1 eV.", "The formation energy is relative to hcp Sc (ferromagnetic in r²SCAN, unlike the real metal; the moments lower that metal by about 40 meV per Sc atom), fcc Cu and diamond Si.", "Our list of phases has no other structure of this formula, so none was compared."], "values": {"formation_energy_eV_per_atom": -0.368, "energy_above_hull_meV_per_atom": 13, "cohesive_energy_eV_per_atom": 4.5, "band_gap_eV": 0.0, "states_at_fermi_level_per_eV_per_atom": 0.35, "unenhanced_sommerfeld_coefficient_mJ_per_K2_per_mol_of_atoms": 0.82, "density_g_per_cm3": 6.23, "volume_Å3_per_atom": 13.53, "magnetic_order": "none", "dimensions_of_bonding": 3, "is_polar": false, "nearest_neighbours_Å": {"Cu–Si": 2.36, "Sc–Si": 2.83}, "neighbours": {"Sc": "6 Si (2 at 2.83 and 4 at 2.88 Å) and 12 Cu (4 at 3.08 and 8 at 3.15 Å)", "Cu": "3 Si (1 at 2.36 and 2 at 2.37 Å), 6 Cu (1 at 2.52, 1 at 2.56 and 4 at 2.62 Å) and 3 Sc (1 at 3.08 and 2 at 3.15 Å)", "Si": "6 Cu (2 at 2.36 and 4 at 2.37 Å) and 3 Sc (1 at 2.83 and 2 at 2.88 Å)"}, "shortest_distances_of_other_pairs_Å": {"Sc–Sc": 3.8, "Si–Si": 3.8}, "lowest_mixture_of_other_formulas": [{"formula": "Sc3Cu4Si4", "space_group": "Immm", "share_of_atoms": 0.524, "formation_energy_eV_per_atom": -0.652, "structure_is_from": "the Materials Project"}, {"formula": "Cu4Si", "space_group": "P2_13", "share_of_atoms": 0.476, "formation_energy_eV_per_atom": -0.081, "structure_is_from": "our own calculations"}], "energy_above_that_mixture_meV_per_atom": 13}, "structure": {"cell": {"a": 7.062, "c": 3.798}, "sites": [["Sc", "2a", 0, 0, 0], ["Cu", "8i", 0.1555, 0.5925, 0], ["Si", "4f", 0.2838, 0.2838, 0]], "relaxed_in": "r²SCAN", "before_relaxation": {"source": "a calculated one from the Alexandria database", "space_group": "P4_2/mnm", "cell": {"a": 7.114, "c": 3.847}, "sites": [["Sc", "2a", 0, 0, 0], ["Cu", "8i", 0.1571, 0.5918, 0], ["Si", "4f", 0.2821, 0.2821, 0]]}}, "notes_on_the_results": {"notes": ["The relaxed crystal is itself among the listed phases, one from Alexandria.", "No lower state came from starting with parallel or opposed spins."]}, "run_times": {"relaxation_and_ground_state": ["The learned potential PET-MAD, first guess at the structure, which DFT may not use (14 atoms): 9 s on 4 vCPUs (AMD EPYC).", "r²SCAN single point, 10 runs: from 10 s (14 atoms, 160 k-points, spin-polarised, light settings) to 2.1 min (28 atoms, 96 k-points, spin-polarised, light settings) on 4 vCPUs, summing to 6.3 min.", "r²SCAN single point, 2 runs (28 atoms, spin-polarised, light settings): 32 s (80 k-points) and 81 s (96 k-points) on 16 vCPUs.", "r²SCAN relaxation (14 atoms, 192 k-points, 4 steps): 14 s on 4 vCPUs (Intel Xeon 6975P-C).", "r²SCAN relaxation (14 atoms, 450 k-points, 5 steps): 9 s on 16 vCPUs (AMD EPYC).", "r²SCAN single point with band energies (14 atoms, 224 k-points, bands at 138 k-points): 31 s on 4 vCPUs (Intel Xeon 6975P-C).", "Together these used 61 vCPU-minutes."]}}